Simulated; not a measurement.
{"formula": "CsLu7S11", "space_group": "Cmce", "property": "relaxed structure and ground state", "method": {"name": "rev-vdW-DF2", "program": "VASP 6.6.1", "in_general": "The crystal is relaxed with density functional theory in VASP, a plane-wave PAW code, using rev-vdW-DF2, a nonlocal van der Waals functional, with spin. DFT starts from a learned potential's guess (PET-MAD or PET-OMat) where that lies near the starting structure, and from the starting structure too where the guess goes far. A few collinear magnetic orders are tried wherever a moment survives, and the relaxation keeps the starting symmetry unless such an order lowers it. All this is at 0 K, for perfectly ordered crystals, without zero-point energy, spin–orbit coupling or a Hubbard U. VASP gives the energies, forces and stresses, and our own optimiser moves the atoms and the cell, with the stress corrected for the finite cutoff."}, "values": {"volume_Å3_per_atom": 24.79, "density_g_per_cm3": 6.03, "formation_energy_eV_per_atom": -2.094, "band_gap_eV": 1.75, "least_direct_gap_eV": 1.84, "magnetic_order": "none"}, "structure": {"cell": {"a": 15.147, "b": 13.303, "c": 18.697}, "sites": [["Cs", "8f", 0, 0.0887, 0.0922], ["Lu", "8c", 0.25, 0.25, 0], ["Lu", "8d", 0.3763, 0, 0], ["Lu", "8f", 0, 0.0962, 0.6755], ["Lu", "16g", 0.127, 0.1742, 0.3271], ["Lu", "16g", 0.2432, 0.0798, 0.8411], ["S", "8e", 0.25, 0.2626, 0.25], ["S", "8f", 0, 0.0746, 0.4099], ["S", "8f", 0, 0.2369, 0.2458], ["S", "16g", 0.126, 0.1616, 0.5824], ["S", "16g", 0.1268, 0.1725, 0.9169], ["S", "16g", 0.1292, 0.0018, 0.7455], ["S", "16g", 0.2454, 0.0861, 0.4176]], "relaxed_in": "rev-vdW-DF2", "starting_structure": "a measured one from the Crystallography Open Database", "before_relaxation": {"space_group": "Cmce", "cell": {"a": 15.228, "b": 13.357, "c": 18.777}, "sites": [["Cs", "8f", 0, 0.0896, 0.0911], ["Lu", "8c", 0.25, 0.25, 0], ["Lu", "8d", 0.3768, 0, 0], ["Lu", "8f", 0, 0.0969, 0.6758], ["Lu", "16g", 0.1271, 0.1743, 0.3265], ["Lu", "16g", 0.2432, 0.0795, 0.8411], ["S", "8e", 0.25, 0.2638, 0.25], ["S", "8f", 0, 0.0742, 0.4089], ["S", "8f", 0, 0.2363, 0.246], ["S", "16g", 0.1264, 0.1603, 0.5821], ["S", "16g", 0.1277, 0.1727, 0.9165], ["S", "16g", 0.1295, 0.0023, 0.7449], ["S", "16g", 0.2438, 0.0862, 0.4177]]}}, "measured": ["Measured at an unlisted temperature: a = 15.228 Å, b = 13.357 Å and c = 18.777 Å (Lin et al., Inorganic Chemistry, 2012; COD 4328906). The relaxed volume is 1.4% smaller. In the measured cell, the relaxed fractional coordinates put every atom within 0.03 Å of its measured place."], "notes_on_the_results": {"notes": ["Relaxed CsLu₇S₁₁: space group Cmce, 76 atoms in the primitive cell, 24.79 Å³ per atom, 6.03 g/cm³", "Neighbours: Cs has 11 S at 3.48 to 3.97 Å. Lu1, Lu2, Lu3, Lu4 and Lu5 have 6 S at 2.58 to 2.80 Å [LuS₆ octahedron, angles 83 to 99°]. S1 has 4 Lu (2 at 2.63 and 2 at 2.70 Å). S2 has 5 Lu (2 at 2.71, 1 at 2.78 and 2 at 2.80 Å). S3 has 3 Lu (1 at 2.58 and 2 at 2.59 Å) and 1 Cs at 3.48 Å. S4, S6 and S7 have 4 Lu at 2.64 to 2.73 Å and 1 Cs at 3.81 to 3.86 Å. S5 has 3 Lu (1 at 2.58 and 2 at 2.64 Å) and 2 Cs at 3.96 and 3.97 Å. The shortest Lu–Lu distance is 3.41 Å.", "Formation energy: −2.094 eV per atom, from bcc Cs (space group Im-3m), hcp Lu (space group P6_3/mmc) and orthorhombic S₈ (space group Fddd).", "Magnetism: no moments survive from a start with parallel spins.", "Band gap (rev-vdW-DF2): 1.75 eV, indirect, from Γ to the zone-boundary point k = (1, 0, 0). The least direct gap is 1.84 eV, at the zone-boundary point k = (1, 0, 0). Here k is in the reciprocal axes of the conventional cell."]}, "run_times": {"this_calculation": ["The learned potential PET-MAD, first guess at the structure, which DFT may not use (76 atoms): 10 s on 4 vCPUs (Intel Xeon).", "VASP, rev-vdW-DF2 single point, 2 runs (76 atoms): 51 min (4 k-points, spin-polarised, light settings) and 95 min (16 k-points) on 32 vCPUs (Intel Xeon).", "The learned potential PET-OMat, finite-difference Hessian to precondition DFT's relaxation (76 atoms): 16 s on 4 vCPUs (Intel Xeon).", "VASP, rev-vdW-DF2 relaxation (76 atoms, 4 k-points, 5 steps): 4.1 h on 32 vCPUs (Intel Xeon).", "VASP, rev-vdW-DF2 single point with band energies (76 atoms, 8 k-points, bands at 20 k-points): 2.7 h on 32 vCPUs (Intel Xeon).", "Together these used 296 vCPU-hours."]}}